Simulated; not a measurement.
{"formula": "Tl2CeAg2Se4", "space_group": "C2/m", "property": "refractive index and optical absorption", "method": {"name": "r²SCAN+rVV10 by independent particles, moved to HSE06's gap, without excitons, local fields, phonons or spin–orbit coupling", "program": "dft", "known_error": "In our tests on 54 crystals with direct gaps over 1.2 eV, it missed the refractive index measured below the gap by 3% on average, while Abbe numbers were about a quarter too high, and absorption near the edge was often only half the measured."}, "notes": ["The onsets share the error of HSE06's gap. In our three tests on gaps that end in an empty f level, HSE06 without spin–orbit coupling lay 0 to 1.1 eV above the measured optical gap.", "The remaining notes are on the crystal's structure and ground state.", "r²SCAN leaves the 4f electron of trivalent Ce at the Fermi level, which can make an insulator a metal. A partly filled 4f shell has several states in r²SCAN, and a calculation can end in one that is up to 0.1 eV per atom above the lowest.", "r²SCAN+rVV10 puts Cu's and Ag's filled d levels too high, so such a compound's gap is typically 0.6 to 1.1 eV too narrow, and can close.", "With spin–orbit coupling a gap in r²SCAN+rVV10 is usually too narrow, so it needn't be nearer the real one than the gap without."], "caution": "Some of these results are doubtful; see the notes after them.", "structure": {"cell": {"a": 15.262, "b": 4.242, "c": 7.846, "beta": 111.05}, "sites": [["Tl", "4i", 0.1356, 0, 0.5741], ["Ag", "4i", 0.3177, 0, 0.0135], ["Ce", "2a", 0, 0, 0], ["Se", "4i", 0.1989, 0, 0.2084], ["Se", "4i", 0.4918, 0, 0.2428]], "relaxed_in": "r²SCAN+rVV10", "starting_structure": "a calculated one from the Alexandria database"}, "values": {"refractive_index_at_long_wavelengths": 2.99, "electronic_permittivity": 8.96, "refractive_index_at_589_nm": 3.79, "refractive_index_at_589_nm_by_polarisation": {"along b": 3.62, "along c": 3.66, "perpendicular to the bc plane": 4.09}, "birefringence_at_long_wavelengths": 0.155, "birefringence_at_589_nm": 0.468, "abbe_number": null, "onset_of_direct_absorption_at_1_per_μm_eV": 1.65, "onset_above_band_gap_eV": 0.41, "onset_of_direct_absorption_at_10_per_μm_eV": 2.09, "direct_absorption_at_589_nm_per_μm": 11, "efficiency_of_an_ideal_solar_cell_0.5_μm_thick_by_direct_absorption_percent": 19.3}, "ground_state": {"method": "r²SCAN+rVV10", "program": "dft", "energy_above_hull_meV_per_atom": 0, "magnetic_order": "none"}, "notes_on_the_results": {"notes": ["Every transition is moved up by 1.00 eV, which makes the least direct gap 1.59 eV, as in HSE06. The band gap in HSE06 is 1.24 eV, and without phonons nothing is absorbed between the two.", "The transition across r²SCAN+rVV10's least direct gap, at Γ, is forbidden or nearly so: its Kane energy 2|p|²/m is under 0.01 eV. The first transition at that point whose mean Kane energy is 1 eV or more lies 2.45 eV higher.", "Some polarisation reaches 1 per μm at 1.62 eV, and at 1.91 eV all of them do, a spread of 0.29 eV. The first polarisation lies along b and the last at 8° from c, 90° apart.", "Up to 9 eV, the mean ε₂, smoothed by 0.1 eV, has peaks of 8.0 at 2.6 eV and 13 at 4.6 eV.", "Light of 589 nm lies above the direct gap, so the index there is the real part of a complex one, which we haven't tested and which can change fast with the wavelength. The mean index doesn't rise from 656 nm to 486, where it is 3.54 and 3.47, so it has no Abbe number.", "Sunlight (AM1.5G) offers 38.0 mA/cm² above the band gap of 1.24 eV, of which a film 500 nm thick on a mirror, with no reflection at its front, absorbs 22.4 by direct transitions. With only the radiative loss of a perfect absorber with that gap, a film's efficiency would be 19.3%. With so indirect a gap a real film also absorbs with a phonon's help, as silicon does, and could be far more efficient. That is as uncertain as the absorption near the edge.", "The shift exceeds the gap that it corrects, so the strength of the absorption near the edge is uncertain. If p, d or f levels of Tl form a band edge, spin–orbit coupling mixes them, which can brighten a weak or forbidden transition, though not one that parity forbids, and can shrink the spread between polarisations. r²SCAN+rVV10 misplaces the f levels of Ce, so the transitions from or to them are unreliable.", "Spin–orbit coupling, which is left out, narrows the least direct gap by 0.12 eV, and may move the onsets by as much.", "The remaining notes are on the crystal's structure and ground state.", "Its Ce comes out tetravalent, with no moment, which is doubtful in a compound without N, O, F or Cl: in our tests Ce was trivalent in all 30 such compounds that had a gap and a measured structure, though most of their formulas ask for that. So the real crystal, if it exists, may have moments on Ce, and then a narrower gap or none, whatever the method's usual error."]}, "run_times": {"this_property": ["HSE06 single point with band energies (9 atoms, 80 k-points, bands at 6 k-points): 4.5 min on 16 vCPUs (Intel Xeon).", "r²SCAN+rVV10 single point with independent-particle optics (9 atoms, 144 k-points, 126 bands, k·p interpolation between the k-points): 96 s on 4 vCPUs (Intel Xeon).", "r²SCAN+rVV10 single point with independent-particle optics (9 atoms, 144 k-points, 1 k-point for the optics, 27 empty bands): 71 s on 4 vCPUs (Intel Xeon).", "Together these used 84 vCPU-minutes."]}}